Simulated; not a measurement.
{"formula": "La2Ir2Al", "space_group": "Immm", "property": "electric field gradients and quadrupole couplings", "method": {"name": "r²SCAN", "program": "dft", "known_error": "These runs use's own PAW data, which differ from the ground state's."}, "notes": ["The gradients are for atoms at rest. Vzz is the tensor's principal value of largest size. A coupling is the size of eQVzz/h, for the isotope's tabulated quadrupole moment Q (Stone, IAEA, INDC(NDS)-0833, 2021).", "Spin–orbit coupling is left out, which can move the gradients at and beside Ir. In our tests it moved some heavy elements' by next to nothing, and Bi's in Bi₂Se₃ by over half."], "caution": "Some of these results are doubtful; see the notes after them.", "values": {"sites": {"La": {"Vzz_1e21_V_per_m2": -9.34, "asymmetry": 0.79, "isotope": "139La", "quadrupole_coupling_size_MHz": 46.5, "highest_NQR_line_MHz": 9.31}, "Ir": {"Vzz_1e21_V_per_m2": 32.4, "asymmetry": 0.85, "Vzz_axis": "along c", "isotope": "191Ir", "quadrupole_coupling_size_MHz": 639, "highest_NQR_line_MHz": 356}, "Al": {"Vzz_1e21_V_per_m2": 4.09, "asymmetry": 0.41, "isotope": "27Al", "quadrupole_coupling_size_MHz": 14.5, "highest_NQR_line_MHz": 4.22}}}, "structure": {"cell": {"a": 4.199, "b": 5.948, "c": 8.961}, "sites": [["La", "4i", 0, 0, 0.305], ["Ir", "4g", 0, 0.2495, 0], ["Al", "2b", 0, 0.5, 0.5]], "relaxed_in": "r²SCAN", "starting_structure": "a calculated one from the Alexandria database"}, "ground_state": {"method": "r²SCAN", "program": "dft", "energy_above_hull_meV_per_atom": 33, "magnetic_order": "none"}, "notes_on_the_results": {"notes": ["By Löwdin's projections in the DFT code, Ir's d orbitals hold 8.12 electrons, and dxy + dx²−y² − (dxz + dyz)/2 − dz² is −0.09, with z along the axis of Vzz. These counts move charge from anions to cations, so they compare only between sites with like neighbours, and to about 0.03 electron. A positive imbalance makes Vzz more positive, but uneven p orbitals, which aren't counted, often outweigh it.", "The gradient at Ir is less sure than the known error says.", "At La and Al, a coarser mesh of k-points may change the gradient by up to a quarter, or by 0.04 × 10²¹ V/m² where it is small.", "Where the asymmetry is near 1, Vzz's sign and axis say little.", "The remaining notes are on the crystal's structure and ground state.", "The crystal lies 33 meV per atom above another structure of this formula, one from Alexandria in space group C2/c."]}, "run_times": {"this_property": ["r²SCAN single point with electric field gradients (5 atoms, 3,600 k-points): 69 s on 4 vCPUs (Intel Xeon).", "r²SCAN single point with electric field gradients on a coarser k-mesh as a check (5 atoms, 1,728 k-points): 64 s on 4 vCPUs (Intel Xeon).", "r²SCAN single point (5 atoms, 864 k-points): 21 s on 4 vCPUs (AMD EPYC).", "Together these used 10 vCPU-minutes."]}}